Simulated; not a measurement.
{"formula": "Ti2RhPtCu2Al2", "space_group": "P-4m2", "property": "plasma frequency and Fermi velocity", "method": {"name": "r²SCAN", "program": "The DFT code and BoltzTraP2 26.3.1", "known_error": "In our tests on 28 metals, its plasma frequencies missed the measured ones by 13% in the median and were mostly too high, most of all in the magnets Fe and FeSn, at 1.7 and 2.6 times the measured."}, "notes": ["BoltzTraP2 interpolated the bands from 180 irreducible k-points. The sums over the Fermi surface are at 300 K, without spin–orbit coupling. The plasma frequency is Drude's, unscreened. All electrons are taken to have one mean free path λ, which isn't calculated. Correlations that make electrons heavier are left out."], "values": {"plasma_frequency_eV": 3.04, "rms_fermi_velocity_1e5_m_per_s": 2.67, "resistivity_times_mean_free_path_1e-16_ohm_m2": 14.8, "lowest_plasma_frequency_eV": 3.0, "highest_plasma_frequency_eV": 3.06, "resistivity_times_mean_free_path_along_best_axis_1e-16_ohm_m2": 14.3, "resistivity_times_mean_free_path_along_worst_axis_1e-16_ohm_m2": 15.7}, "structure": {"cell": {"a": 4.297, "c": 6.087}, "sites": [["Ti", "2g", 0, 0.5, 0.2459], ["Rh", "1a", 0, 0, 0], ["Pt", "1c", 0.5, 0.5, 0.5], ["Cu", "1b", 0.5, 0.5, 0], ["Cu", "1d", 0, 0, 0.5], ["Al", "2g", 0, 0.5, 0.753]], "relaxed_in": "r²SCAN", "starting_structure": "a calculated one from the Open Quantum Materials Database"}, "ground_state": {"method": "r²SCAN", "program": "dft", "energy_above_hull_meV_per_atom": 17, "magnetic_order": "none"}, "notes_on_the_results": {"notes": ["The plasma frequency is 3.06 eV in the ab plane and 3.00 along c, with a root mean square of 3.04. On their own k-mesh, these sums have 0.70 states per eV and atom at the Fermi level.", "The resistivity times λ is 14.3 × 10⁻¹⁶ Ω m² in the ab plane and 15.7 along c, with a harmonic mean of 14.8."]}, "run_times": {"this_property": ["r²SCAN single point with band energies, 2 runs (8 atoms, 392 k-points): 16 s (bands at 75 k-points) and 24 s (bands at 180 k-points) on 4 vCPUs (AMD EPYC).", "r²SCAN single point with band energies (8 atoms, 392 k-points, bands at 320 k-points): 15 s on 16 vCPUs (AMD EPYC).", "BoltzTraP2, band interpolation and Boltzmann transport, 2 runs (8 atoms, 6 bands): 3 s (75 irreducible k-points) and 3 s (180 irreducible k-points) on 4 vCPUs (AMD EPYC).", "Together these used 7.1 vCPU-minutes."]}}